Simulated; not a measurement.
{"material": "amorphous SiO₂/largely crystalline HfO₂ with an oxide layer of 75% Ta and 25% Pm", "family": "dipole layers between amorphous silica and largely crystalline hafnia", "design": {"dopant": "Pm", "codopant": "Ta", "share": 75}, "added_cations_1e14_per_cm2": {"Pm": 1.81, "Ta": 5.44}, "method": "Learned potentials made this structure. NEP89 quenched the two films, and PET-MAD relaxed them, and then, with every mass set to 25 u, melted the middle of the stack at 5000 K, held it at 3200 K for 4.5 ps, cooled it to 1400 K in 9 ps and then to 100 K, and relaxed it. r²SCAN in our DFT code at 500 eV (PAW, Γ point, dipole correction) then relaxed it for up to 12 steps, towards 0.12 eV/Å. Atoms tagged 0 stayed where the potentials put them, and those tagged 2 moved as one body. The undoped stacks' and crystalline oxides' values were calculated beforehand in our DFT code, with the same PAW files. A threshold shift is the vacuum step of a blank, which is the same stack with a layer of HfO₂, less this stack's. The learned potential is poor for open 4f shells, so it melted La in place of Pm, and only the DFT relaxation tells the two apart. There Pm is trivalent, with its 4f electrons held in the core, so their levels are left out of the gap.", "check_against_measurements": "This method missed its check: for six elements, differences between mean shifts were 0.32 V off, where 0.25 was allowed and predicting no change gives 0.44. That supports a large change's direction, and not its size. The other quantities are unchecked. No measured shift was compared for Pm.", "limits": "There is no silicon channel, gate metal or fixed charge, and the layer was put at the interface by hand. The potentials have no explicit long-range electrostatics. PET-MAD's energies favour large dipoles more than r²SCAN's do, so it probably exaggerates differences between layers. The slab's free faces can set its gap. The melt's height is fixed by an assumed volume for each oxide, which the added thickness mostly repeats.", "note": "This is one small glass. Its step scatters from glass to glass by 0.6 to 1.2 V, depending on the layer, so only the mean of many is a prediction. A state's shares are as our DFT code divides it among the atoms, and another division would give other shares.", "caution": "Some of these results are doubtful; see the notes after them.", "zero_of_the_shifts": "The blank only adds HfO₂ to HfO₂, which should shift nothing, yet its vacuum step lies 0.26 ± 0.05 V from that of the stack with no layer, for an unknown cause. So the zero of these shifts is unsure by about that much, and those from the blank were mostly more negative than the measured ones. This layer's mean shift is negative from the blank and positive from the stack with no layer, so the calculation doesn't show which way it moves a threshold.", "threshold_shift_of_all_cells_V": {"mean": -0.23, "standard_error": 0.068, "cells": 128, "mean_from_the_stack_with_no_layer": 0.035}, "r2SCAN": {"vacuum_step_hafnia_less_silica_eV": -0.631, "slab_gap_eV": 3.632, "highest_filled_state_shares": {"Si": 0.0, "O": 0.96, "Hf": 0.04, "Ta": 0.0, "Pm": 0.0}, "lowest_empty_state_shares": {"Si": 0.02, "O": 0.36, "Hf": 0.07, "Ta": 0.54, "Pm": 0.01}, "threshold_shift_V": -1.222, "largest_force_left_eV_per_angstrom": 0.116, "dopants": {"Pm": {"effective_coordination_number": 5.89, "oxygen_bond_angstrom": 2.413, "share_of_its_oxygens_on_Si": 0.5, "share_of_its_oxygens_on_Hf": 0.58}, "Ta": {"effective_coordination_number": 4.87, "oxygen_bond_angstrom": 1.922, "share_of_its_oxygens_on_Si": 0.21, "share_of_its_oxygens_on_Hf": 0.72}}, "Si_O_Si_bridges": 43, "oxygens_on_one_Si": 10, "O_O_bonds": 0}, "structure_from_the_learned_potentials": {"cell_angstrom": [10.5, 10.5, 30.0], "elements": "Si Si Si O O O O O Si O O O O O O O O O Si O Si O O O Si O O O O O Si O Si O O Si Si O Si Si Si O O O Si O O O Si O O Si O Si Si O O O O O O O O Si O O O Si Si O Si Si Hf O O Hf Hf O Hf O O O O O O Hf O Hf O Hf Hf O O Hf Hf O O O O Hf O O Hf O O O O Hf Hf Hf O Hf O O O O O Hf O O O O O Hf O Hf Hf O Hf O O O Hf O Hf O O O O O Hf O O O O O O Ta Ta Ta Pm O O O O O Pm O O O O O O Ta O O O O Ta Ta", "tags": "10100011001001011011010010101011010110001111011001101101000110010101100012212221222112122222121212221112112111221111212111212122111122222121112111111111111111111111111111", "positions_angstrom": [[6.271, 8.139, 11.437], [5.356, 6.507, 6.069], [5.372, 1.869, 9.438], [4.18, 5.397, 5.908], [1.628, 4.806, 5.837], [1.114, 8.47, 8.003], [4.324, 2.751, 10.371], [4.618, 4.575, 12.741], [8.049, 5.33, 6.281], [6.78, 2.412, 8.734], [2.187, 1.392, 10.095], [6.089, 2.103, 6.217], [2.906, 4.525, 8.132], [4.252, 2.191, 14.86], [0.042, 10.028, 6.204], [8.325, 2.988, 11.758], [7.608, 6.206, 18.412], [6.75, 5.894, 5.476], [3.113, 5.564, 9.372], [5.852, 9.482, 12.344], [1.043, 8.726, 6.411], [5.606, 8.142, 9.927], [2.514, 9.02, 5.852], [9.442, 9.755, 8.537], [0.715, 0.91, 9.701], [4.476, 9.098, 7.755], [1.537, 5.889, 12.845], [7.927, 3.803, 6.789], [3.394, 10.113, 14.517], [8.487, 1.21, 6.986], [8.516, 4.484, 11.15], [3.296, 1.498, 12.525], [0.017, 8.71, 9.161], [10.006, 4.931, 11.697], [3.513, 2.834, 6.195], [3.118, 1.193, 14.111], [9.169, 1.623, 11.903], [0.571, 7.324, 5.751], [4.574, 1.642, 6.568], [4.758, 7.742, 8.589], [2.944, 2.337, 11.164], [0.682, 9.783, 10.215], [5.853, 0.808, 10.556], [6.229, 1.403, 13.308], [0.358, 5.767, 6.19], [10.105, 1.64, 10.597], [1.382, 5.588, 16.501], [5.62, 6.753, 7.652], [9.351, 6.058, 8.715], [1.738, 5.628, 10.225], [8.766, 4.828, 9.588], [4.083, 9.208, 6.174], [4.482, 5.355, 10.271], [1.154, 4.979, 11.593], [9.804, 0.37, 7.408], [9.8, 7.349, 9.625], [4.896, 7.964, 5.45], [0.142, 5.61, 7.81], [4.504, 1.344, 8.173], [8.079, 0.381, 11.792], [7.848, 8.022, 11.586], [0.369, 1.413, 8.113], [4.37, 0.25, 5.751], [5.415, 5.44, 11.616], [9.456, 5.36, 5.454], [1.16, 8.902, 13.6], [3.315, 7.041, 8.756], [2.181, 8.896, 14.8], [6.447, 0.462, 12.01], [8.207, 6.273, 7.601], [3.06, 4.377, 6.509], [7.349, 2.369, 7.198], [0.736, 5.342, 14.579], [9.854, 5.215, 24.494], [6.358, 8.022, 24.549], [8.017, 10.328, 20.447], [1.108, 9.173, 24.118], [9.856, 10.465, 24.495], [8.105, 3.922, 24.123], [4.972, 6.271, 18.369], [1.106, 7.703, 22.728], [1.105, 5.178, 22.536], [2.855, 5.215, 24.489], [2.01, 0.696, 18.276], [8.422, 5.275, 16.204], [2.856, 1.339, 23.019], [10.15, 6.987, 20.73], [8.108, 9.172, 24.122], [6.353, 2.772, 24.55], [6.355, 1.336, 23.025], [1.106, 3.923, 24.118], [8.104, 2.451, 22.736], [2.766, 4.895, 18.609], [2.857, 6.589, 23.02], [6.472, 5.113, 16.871], [4.615, 10.428, 22.537], [6.08, 9.255, 20.376], [2.857, 8.025, 24.545], [4.612, 5.179, 22.538], [4.607, 3.922, 24.12], [10.126, 5.079, 18.607], [2.873, 6.538, 20.892], [1.108, 0.993, 20.12], [8.107, 7.702, 22.734], [6.008, 6.491, 20.791], [6.497, 3.046, 17.107], [8.105, 5.176, 22.539], [9.488, 6.95, 18.831], [6.374, 7.694, 19.142], [6.221, 2.093, 18.905], [4.609, 7.703, 22.731], [9.854, 1.336, 23.022], [10.281, 3.725, 14.253], [5.439, 3.71, 19.705], [6.538, 8.728, 17.384], [0.546, 9.522, 19.481], [8.105, 10.426, 22.54], [3.083, 6.482, 17.238], [6.356, 5.213, 24.497], [9.701, 0.966, 20.866], [1.661, 1.47, 14.678], [0.5, 2.925, 16.696], [1.105, 10.428, 22.536], [8.154, 9.987, 16.935], [9.859, 8.024, 24.546], [4.455, 10.459, 20.424], [4.61, 9.173, 24.12], [1.104, 2.452, 22.728], [1.438, 7.892, 20.554], [2.909, 1.26, 20.948], [6.458, 1.219, 20.825], [3.007, 9.168, 19.985], [6.358, 6.586, 23.023], [4.607, 2.453, 22.73], [9.856, 6.588, 23.021], [6.357, 10.463, 24.498], [2.858, 10.465, 24.488], [8.359, 2.329, 14.994], [2.854, 2.775, 24.544], [9.719, 6.828, 14.286], [4.5, 5.319, 20.276], [3.632, 8.493, 17.509], [9.857, 2.774, 24.547], [0.927, 2.849, 19.468], [7.942, 8.884, 14.913], [6.555, 0.463, 16.029], [5.436, 6.955, 12.203], [8.434, 7.063, 15.623], [4.216, 4.154, 14.531], [1.996, 9.38, 18.004], [5.387, 8.797, 15.373], [6.501, 6.731, 15.533], [7.867, 0.704, 18.58], [3.078, 7.577, 15.164], [1.392, 7.403, 18.511], [8.308, 8.544, 19.496], [9.492, 8.994, 12.956], [1.92, 3.519, 11.592], [9.67, 0.471, 16.082], [6.997, 5.054, 11.441], [4.363, 5.244, 16.11], [1.428, 9.304, 16.206], [6.203, 4.034, 14.895], [6.608, 2.138, 15.096], [9.968, 1.166, 13.219], [9.291, 8.053, 17.043], [4.777, 0.885, 18.702], [2.421, 4.155, 14.557], [10.372, 1.996, 15.124], [1.058, 4.083, 18.104]]}, "structure_after_r2SCAN": {"cell_angstrom": [10.5, 10.5, 30.0], "elements": "Si Si Si O O O O O Si O O O O O O O O O Si O Si O O O Si O O O O O Si O Si O O Si Si O Si Si Si O O O Si O O O Si O O Si O Si Si O O O O O O O O Si O O O Si Si O Si Si Hf O O Hf Hf O Hf O O O O O O Hf O Hf O Hf Hf O O Hf Hf O O O O Hf O O Hf O O O O Hf Hf Hf O Hf O O O O O Hf O O O O O Hf O Hf Hf O Hf O O O Hf O Hf O O O O O Hf O O O O O O Ta Ta Ta Pm O O O O O Pm O O O O O O Ta O O O O Ta Ta", "tags": "10100011001001011011010010101011010110001111011001101101000110010101100012212221222112122222121212221112112111221111212111212122111122222121112111111111111111111111111111", "positions_angstrom": [[6.3, 8.062, 11.418], [5.356, 6.507, 6.069], [5.387, 1.838, 9.427], [4.18, 5.397, 5.908], [1.628, 4.806, 5.837], [1.114, 8.47, 8.003], [4.372, 2.723, 10.374], [4.55, 4.504, 12.657], [8.049, 5.33, 6.281], [6.78, 2.412, 8.734], [2.25, 1.336, 9.999], [6.089, 2.103, 6.217], [2.906, 4.525, 8.132], [4.2, 2.039, 14.772], [0.042, 10.028, 6.204], [8.326, 2.895, 11.697], [7.518, 6.087, 18.264], [6.75, 5.894, 5.476], [3.117, 5.563, 9.362], [5.872, 9.41, 12.312], [1.043, 8.726, 6.411], [5.627, 8.108, 9.916], [2.514, 9.02, 5.852], [9.442, 9.755, 8.537], [0.753, 0.885, 9.678], [4.476, 9.098, 7.755], [1.546, 5.782, 12.786], [7.927, 3.803, 6.789], [3.384, 9.964, 14.35], [8.487, 1.21, 6.986], [8.509, 4.405, 11.118], [3.27, 1.407, 12.44], [0.017, 8.71, 9.161], [10.012, 4.827, 11.661], [3.513, 2.834, 6.195], [3.079, 1.052, 14.011], [9.163, 1.524, 11.84], [0.571, 7.324, 5.751], [4.574, 1.642, 6.568], [4.758, 7.742, 8.589], [2.967, 2.278, 11.096], [0.691, 9.771, 10.208], [5.836, 0.705, 10.477], [6.256, 1.363, 13.173], [0.358, 5.767, 6.19], [10.184, 1.632, 10.606], [1.298, 5.506, 16.32], [5.62, 6.753, 7.652], [9.351, 6.058, 8.715], [1.728, 5.609, 10.185], [8.766, 4.815, 9.571], [4.083, 9.208, 6.174], [4.495, 5.331, 10.227], [1.157, 4.9, 11.519], [9.804, 0.37, 7.408], [9.799, 7.347, 9.614], [4.896, 7.964, 5.45], [0.142, 5.61, 7.81], [4.504, 1.344, 8.173], [8.09, 0.273, 11.641], [7.876, 7.942, 11.573], [0.369, 1.413, 8.113], [4.37, 0.25, 5.751], [5.406, 5.37, 11.586], [9.456, 5.36, 5.454], [1.108, 8.747, 13.432], [3.315, 7.041, 8.756], [2.158, 8.749, 14.607], [6.464, 0.376, 11.919], [8.207, 6.273, 7.601], [3.06, 4.377, 6.509], [7.349, 2.369, 7.198], [0.634, 5.193, 14.432], [9.726, 5.079, 24.278], [6.23, 7.886, 24.333], [7.901, 10.242, 20.237], [0.98, 9.037, 23.902], [9.728, 10.329, 24.279], [7.977, 3.787, 23.906], [4.879, 6.208, 18.174], [0.978, 7.567, 22.511], [0.976, 5.043, 22.32], [2.727, 5.08, 24.273], [1.894, 0.618, 18.075], [8.316, 5.173, 16.042], [2.728, 1.204, 22.803], [10.027, 6.928, 20.498], [7.98, 9.036, 23.906], [6.225, 2.637, 24.334], [6.227, 1.2, 22.808], [0.978, 3.787, 23.901], [7.976, 2.316, 22.52], [2.706, 4.823, 18.425], [2.729, 6.453, 22.803], [6.36, 5.012, 16.712], [4.486, 10.293, 22.321], [6.008, 9.146, 20.186], [2.729, 7.89, 24.329], [4.483, 5.044, 22.322], [4.478, 3.787, 23.904], [10.045, 4.973, 18.422], [2.745, 6.437, 20.681], [0.998, 0.922, 19.914], [7.979, 7.566, 22.517], [5.889, 6.386, 20.591], [6.421, 2.937, 16.942], [7.977, 5.04, 22.323], [9.394, 6.83, 18.604], [6.288, 7.581, 18.96], [6.105, 1.998, 18.726], [4.481, 7.568, 22.515], [9.726, 1.201, 22.806], [10.232, 3.536, 14.132], [5.317, 3.628, 19.483], [6.436, 8.592, 17.191], [0.494, 9.438, 19.287], [7.977, 10.291, 22.324], [3.007, 6.429, 17.032], [6.227, 5.077, 24.28], [9.585, 0.863, 20.645], [1.61, 1.284, 14.563], [0.47, 2.792, 16.592], [0.976, 10.292, 22.319], [8.058, 9.833, 16.837], [9.731, 7.889, 24.329], [4.362, 10.341, 20.213], [4.482, 9.037, 23.904], [0.976, 2.316, 22.512], [1.332, 7.814, 20.363], [2.799, 1.107, 20.734], [6.327, 1.118, 20.623], [2.956, 9.028, 19.751], [6.229, 6.451, 22.807], [4.479, 2.318, 22.514], [9.727, 6.452, 22.805], [6.228, 10.327, 24.282], [2.729, 10.33, 24.272], [8.33, 2.208, 14.948], [2.726, 2.639, 24.327], [9.611, 6.703, 14.073], [4.372, 5.225, 20.072], [3.601, 8.437, 17.284], [9.728, 2.639, 24.331], [0.887, 2.813, 19.359], [7.844, 8.778, 14.734], [6.483, 0.311, 15.846], [5.466, 6.88, 12.18], [8.315, 6.935, 15.392], [4.13, 4.001, 14.425], [1.944, 9.294, 17.811], [5.318, 8.702, 15.244], [6.367, 6.625, 15.37], [7.747, 0.64, 18.388], [3.095, 7.454, 14.983], [1.34, 7.33, 18.296], [8.242, 8.532, 19.164], [9.415, 8.96, 12.961], [1.927, 3.45, 11.49], [9.605, 0.31, 15.991], [6.98, 4.95, 11.41], [4.262, 5.074, 15.997], [1.393, 9.164, 16.005], [6.131, 3.922, 14.747], [6.574, 2.037, 15.001], [9.877, 0.967, 13.174], [9.203, 7.893, 16.805], [4.675, 0.783, 18.494], [2.336, 3.993, 14.432], [10.338, 1.831, 15.052], [1.007, 4.001, 17.961]]}, "notes_on_the_results": {"known_limit": "Where our DFT code holds a lanthanide's 4f shell in the core, it uses pslibrary's PAW files with an added f projector. That projector was set by agreement with VASP, so a repeat in VASP isn't wholly independent. "}, "run_times": ["melt and quench of 2 cells with the learned potential PET-MAD, 64 runs (170 atoms): 2,063 to 6,745 s each on 4 vCPUs (AMD EPYC, Intel Xeon).", "r²SCAN relaxation in our DFT code, 128 runs (170 atoms): 132 to 729 s each on 16 vCPUs (AMD EPYC, Intel Xeon).", "HSE06 single point in our DFT code, 4 runs (170 atoms): 686 to 1,830 s each on 16 vCPUs (AMD EPYC, Intel Xeon)."]}